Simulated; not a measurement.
{"formula": "HfTiO4", "space_group": "P-1", "property": "point defect", "of": {"defect": "Al on Ti's site"}, "method": {"name": "r²SCAN supercell at one k-point, searched from several starting structures in PBEsol, relaxed in VASP, given its energies by single points in our DFT code, corrected for its size, and set against HSE06's band edges, with VASP's changes of energy in a larger supercell of 192 atoms", "program": "VASP 6.6.1 for the supercells' structures, with our DFT code for their energies, our DFT code for the band edges and the permittivity, and pydefect 0.10.1 for the correction", "known_error": "Twenty-four acceptors' levels were 0.26 eV from measured ones on average, and mostly too deep; formation energies were 0.5 eV off for Schottky and Frenkel pairs, nearly all in halides, and a like calculation of neutral oxygen vacancies was 0.8 eV off; those tests had no larger supercell, with which 21 acceptors' error fell from 0.22 to 0.16 eV. All those tests but the oxygen vacancies' had VASP's energies for the supercells, and not our DFT code's. The cells weren't relaxed again in our DFT code, which would usually change the energies only slightly. A capture's relaxation and emission peak are more sensitive to that."}, "notes": ["Charges from +1 to −1 were calculated, in a supercell of 96 atoms whose images lie 10.7 Å apart. There, at one mean-value k-point, away from Γ, VASP relaxed 23 defect structures with PBEsol, and then, with r²SCAN, the best at each charge that the defect held. A relaxation stops, often at its first step in the second functional, once it is predicted to gain under 4 meV more in the first or 8 meV in the second, and that gain is counted. One that runs out of steps may have up to 50 meV left. The size correction (after Kumagai and Oba) uses a static permittivity of 18 to 30 by axis.", "This Al has no valence electron left to give once the defect's charge is −1, so at +1 the further holes are on the host's atoms. Only the nearest neighbours are listed, so longer bonds may be left out. In such a compound of Ti, HSE06's gap may be too wide as well as too narrow, and the levels' depths err with it. The edges' error also passes into the formation energies of charged states, and of those with a shallow or localised carrier.", "The remaining notes are on the crystal's structure and ground state.", "In a wide-gap oxide of Ti, V, Nb, Ta, Mo or W, the gap in r²SCAN is typically 0 to 15% below the measured edge of absorption, by our tests."], "values": {"host_band_gap_eV": 4.92, "stable_charges": [1, -1], "further_charges_may_be_stable": true, "transition_levels": [{"charges": "+1/-1", "above_valence_band_eV": 1.07, "below_conduction_band_eV": 3.85}], "formation_energy_with_fermi_level_at_valence_band_top_eV": {"+1": 0.9, "0": 1.97, "-1": 3.03}, "formation_energy_with_fermi_level_in_mid_gap_eV": 0.58, "growth_for_these_energies": {"favours_the_defect": "most", "chemical_potentials_from_elements_at_0_K_eV": {"Al": -6.62, "Ti": -7.78}, "in_equilibrium_with": ["the phases into which the crystal would decompose, in its place", "O₂ gas at 1000 K and 1 bar", "solid TiO₂ from the Materials Project", "solid Al₂O₃ from the Materials Project"]}, "capture_of_a_carrier": {"charge_before": 0, "captures": "electron", "zero_phonon_line_eV": 3.85, "relaxation_energy_eV": 1.14, "mean_phonon_energy_meV": 52, "huang_rhys_factor": 21.8, "classical_barrier_to_nonradiative_capture_eV": 1.61, "emission_peak_if_radiative_eV": 2.71, "emission_width_at_300_K_eV": 0.66}}, "structure": {"cell": {"a": 4.88, "b": 5.021, "c": 5.354, "alpha": 94.65, "beta": 92.22, "gamma": 94.22}, "sites": [["Hf", "2i", 0.0248, 0.2801, 0.2184], ["Ti", "2i", 0.473, 0.2427, 0.6911], ["O", "2i", 0.218, 0.0831, 0.8826], ["O", "2i", 0.2474, 0.5915, 0.0779], ["O", "2i", 0.2557, 0.524, 0.5628], ["O", "2i", 0.291, 0.0434, 0.3849]], "relaxed_in": "r²SCAN", "starting_structure": "an ordered model of a disordered alloy, made by putting other elements into a structure from the Materials Project or the Crystallography Open Database and relaxing it with the learned potential PET-OMat"}, "ground_state": {"method": "r²SCAN", "program": "our DFT code", "energy_above_hull_meV_per_atom": 16, "magnetic_order": "none"}, "notes_on_the_results": {"notes": ["Aligned by the mean electrostatic potential, HSE06's valence-band top lies 0.67 eV below r²SCAN's, and its conduction-band bottom 0.63 eV above r²SCAN's, whose gap is 3.61 eV with the supercell's settings. These values leave out spin–orbit coupling, which hardly changes the ground state's gap. Unless it is said below, a deep level stays put while those edges move, so its depth changes by that edge's shift.", "The formation energies and levels are from single points in our DFT code with r²SCAN, at the same k-point, on the structures that VASP relaxed: the perfect cell's and the defect's at charges of +1, 0 and −1. The elements' energies are our DFT code's too, as the chemical potentials are. The structures, the spins, the orbitals that decide which states count, the changes in the larger supercell and the relaxation that follows a capture are VASP's. So are r²SCAN's own gap and band edges above, and the energy by which the perfect crystal traps a carrier, which therefore compares only roughly with the energies here.", "With r²SCAN, VASP also relaxed the states that are stable or nearly so in a larger supercell, of 192 atoms whose images lie 13.5 Å apart, and corrected them likewise. That changed their energies by −0.02 eV at +1, −0.01 eV at 0 and +0.02 eV at −1. The results include those changes, while the structures, the relaxation that follows a capture and any other state's energy are the first cell's. Counting from the valence-band top, the first cell alone gave (+1/−1) at 1.05 eV.", "The level (+1/−1) takes more than one electron at once, but there the charge 0 lies 0.00 eV higher, so near that a negative U isn't shown.", "At a charge of −1, it has 6 O at 1.86 to 2.22 Å, where Ti had 6 O at 1.82 to 2.27 Å. At a charge of +1, it has 6 O at 1.78 to 2.18 Å, where Ti had 5 O at 1.82 to 1.99 Å, and lies 0.4 Å off the site, and one O atom has moved 0.9 Å off its site, and two O have formed a bond of 1.52 Å.", "These energies put the crystal 16 meV per atom above its competing phases of other formulas, which is within the functional's error, so it is taken as level with them, which narrows the chemical potentials' range or fixes them.", "At a charge of 0 the defect can capture an electron from the conduction-band bottom, which frees 3.85 eV. The atoms then move, by 2.9 amu^½ Å in mass-weighted distance, and give 1.14 eV to phonons, so the emission peaks at 2.71 eV. Of that relaxation, 0.29 eV is the correction for the cell's size, mostly for the ions' polarisation beyond it. The motion and its forces are only those within the cell. By the forces that set off that motion, the phonons' mean energy is 52 meV, and so the Huang–Rhys factor is 22. That makes the band 0.57 eV wide at half its height in the cold, and 0.66 eV at 300 K. The two states' parabolas cross 1.6 eV up, which is the classical barrier to capture without light. Any error in HSE06's gap passes into these energies. This capture is at the level (0/−1), 1.07 eV above the valence-band top and 3.85 eV below the conduction-band bottom. That isn't among the levels above, since the state at a charge of 0 misses being stable by 0.00 eV where it comes nearest. In that state, with one unpaired electron and 70% of the atoms' spin on one O, it has 6 O at 1.86 to 2.00 Å, where Ti had 5 O at 1.82 to 1.99 Å. Stiff modes rule the phonons' mean energy, so the Huang–Rhys factor is a lower bound. The electron is taken from its band's edge, though by this method it first traps itself in this crystal, by 0.62 eV, which would lower the zero-phonon line by as much. In our tests in GaN, this method's emission peaks were 0.15 to 0.9 eV too low.", "O₂ is taken as no richer than at 1000 K and 1 bar, and all else is at 0 K. With the Fermi level less than 1.88 eV below the conduction-band bottom its energy is below zero, so it would form until it had pushed the Fermi level back."]}, "run_times": {"this_property": ["Our DFT code, r²SCAN single point, 5 runs: from 9 s (12 atoms, 80 k-points) to 2.0 min (96 atoms, 1 k-point, spin-polarised) on 4 vCPUs (Intel Xeon), summing to 4.9 min.", "Our DFT code, HSE06 single point with band energies (12 atoms, 48 k-points, bands at 8 k-points): 93 s on 16 vCPUs (AMD EPYC).", "Our DFT code, r²SCAN single point with band energies (12 atoms, 160 k-points, bands at 4 k-points): 17 s on 4 vCPUs (Intel Xeon 6975P-C).", "Our DFT code, r²SCAN DFPT Γ-point phonons, permittivity and Born charges with their ground state (12 atoms, 80 k-points, further k-points of its own for the field's response): 1.7 min on 4 vCPUs (Intel Xeon Platinum 8488C).", "pydefect, finite-size charge corrections, 25 runs: 2 to 3 s each on 4 vCPUs, summing to 52 s.", "Its runs, timed or not, include those on the perfect crystal, and any on an element, but not those behind its hull of competing phases."]}}